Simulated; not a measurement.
{"formula": "K2Mo2O3(O2)4·4H2O", "space_group": "P-1", "property": "refractive index and optical absorption", "method": {"name": "r²SCAN by independent particles, moved to HSE06's gap, without excitons, local fields, phonons or spin–orbit coupling", "program": "dft", "known_error": "In our tests on 54 crystals with direct gaps over 1.2 eV, it missed the refractive index measured below the gap by 3% on average, while Abbe numbers were about a quarter too high, and absorption near the edge was often only half the measured."}, "notes": ["The onsets share the error of HSE06's gap. In our tests on 35 oxides of early transition metals to which it gave over 4 eV, HSE06's gap was always wider than the measured one, mostly an edge of absorption, by 1.0 eV on average.", "Coordinates of k are in the reciprocal axes of the conventional cell.", "The remaining notes are on the crystal's structure and ground state.", "The gap in r²SCAN is typically 20 to 30% too narrow, by our tests."], "structure": {"cell": {"a": 6.277, "b": 9.724, "c": 11.197, "alpha": 77.85, "beta": 80.02, "gamma": 73.05}, "sites": [["K", "2i", 0.2182, 0.1185, 0.3657], ["K", "2i", 0.2508, 0.2365, 0.0059], ["Mo", "2i", 0.1496, 0.0286, 0.7714], ["Mo", "2i", 0.1931, 0.6056, 0.2104], ["O", "2i", 0.0116, 0.4926, 0.8293], ["O", "2i", 0.0335, 0.2165, 0.8239], ["O", "2i", 0.0545, 0.1206, 0.6104], ["O", "2i", 0.0619, 0.0498, 0.1654], ["O", "2i", 0.1558, 0.5726, 0.367], ["O", "2i", 0.1617, 0.6499, 0.6064], ["O", "2i", 0.2044, 0.9743, 0.6095], ["O", "2i", 0.217, 0.4145, 0.173], ["O", "2i", 0.2383, 0.6481, 0.9832], ["O", "2i", 0.3433, 0.9779, 0.902], ["O", "2i", 0.4086, 0.8664, 0.824], ["O", "2i", 0.4153, 0.7194, 0.171], ["O", "2i", 0.4322, 0.2881, 0.4503], ["O", "2i", 0.4533, 0.1317, 0.6769], ["O", "2i", 0.4804, 0.4369, 0.8204], ["H", "2i", 0.1462, 0.5745, 0.6775], ["H", "2i", 0.1425, 0.6156, 0.5347], ["H", "2i", 0.2984, 0.7264, 0.932], ["H", "2i", 0.3045, 0.5638, 0.9427], ["H", "2i", 0.3278, 0.3839, 0.4366], ["H", "2i", 0.4189, 0.6936, 0.5753], ["H", "2i", 0.4319, 0.1953, 0.5959], ["H", "2i", 0.4961, 0.1875, 0.7273]], "relaxed_in": "r²SCAN", "starting_structure": "a calculated one from the Materials Project"}, "values": {"refractive_index_at_long_wavelengths": 1.73, "electronic_permittivity": 3.01, "refractive_index_at_589_nm": 1.77, "refractive_index_at_589_nm_by_polarisation": {"at 50° from c": 1.74, "at 40° from c": 1.77, "at 32° from b": 1.8}, "birefringence_at_long_wavelengths": 0.052, "birefringence_at_589_nm": 0.057, "abbe_number": 26, "onset_of_direct_absorption_at_1_per_μm_eV": 4.06, "onset_above_band_gap_eV": 0.0, "onset_of_direct_absorption_at_10_per_μm_eV": 4.1, "direct_absorption_at_589_nm_per_μm": 0, "efficiency_of_an_ideal_solar_cell_0.5_μm_thick_by_direct_absorption_percent": 0.0}, "ground_state": {"method": "r²SCAN", "program": "dft", "energy_above_hull_meV_per_atom": 109, "magnetic_order": "none"}, "notes_on_the_results": {"notes": ["Every transition is moved up by 1.22 eV, which makes the least direct gap 4.06 eV, as in HSE06. That is also its band gap.", "The transition across r²SCAN's least direct gap, at a point near k = (0.33, 0, −0.33), is weak: its Kane energy 2|p|²/m is 0.09 eV, as a mean over polarisations. The first transition at that point whose mean Kane energy is 1 eV or more lies 2.62 eV higher. But absorption is strong just above that gap, so the transition across the least direct gap doesn't describe the edge.", "Some polarisation reaches 1 per μm at 4.06 eV, and at 4.20 eV all of them do, a spread of 0.14 eV. The first polarisation lies at 11° from c and the last at 40° from b, 75° apart.", "Up to 11 eV, the mean ε₂, smoothed by 0.1 eV, has 7 peaks, of which the lowest in energy and the most prominent are 1.3 at 4.3 eV, 3.1 at 6.8 eV, 3.8 at 7.3 eV and 4.1 at 10.2 eV."]}, "run_times": {"this_property": ["HSE06 single point with band energies (54 atoms, 18 k-points, bands at 7 k-points): 45 s on 32 vCPUs (AMD EPYC).", "r²SCAN single point with independent-particle optics (54 atoms, 36 k-points, 18-point k-mesh for the optics, 308 bands, k·p interpolation between the k-points): 43 s on 16 vCPUs (AMD EPYC).", "r²SCAN single point with independent-particle optics (54 atoms, 36 k-points, 1 k-point for the optics, 100 empty bands): 40 s on 16 vCPUs (AMD EPYC).", "Together these used 46 vCPU-minutes."]}}